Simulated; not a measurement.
{"formula": "Mg2Rh5InB2", "space_group": "P4/mbm", "property": "plasma frequency and Fermi velocity", "method": {"name": "r²SCAN", "program": "The DFT code and BoltzTraP2 26.3.1", "known_error": "In our tests on 28 metals, its plasma frequencies missed the measured ones by 13% in the median and were mostly too high, most of all in the magnets Fe and FeSn, at 1.7 and 2.6 times the measured."}, "notes": ["BoltzTraP2 interpolated the bands from 1344 irreducible k-points. The sums over the Fermi surface are at 300 K, without spin–orbit coupling. The plasma frequency is Drude's, unscreened. All electrons are taken to have one mean free path λ, which isn't calculated. Correlations that make electrons heavier are left out."], "values": {"plasma_frequency_eV": 4.01, "rms_fermi_velocity_1e5_m_per_s": 5.57, "resistivity_times_mean_free_path_1e-16_ohm_m2": 17.7, "lowest_plasma_frequency_eV": 3.16, "highest_plasma_frequency_eV": 5.32, "resistivity_times_mean_free_path_along_best_axis_1e-16_ohm_m2": 10.2, "resistivity_times_mean_free_path_along_worst_axis_1e-16_ohm_m2": 28.1}, "structure": {"cell": {"a": 9.555, "c": 2.954}, "sites": [["Mg", "4g", 0.177, 0.677, 0], ["Rh", "2c", 0, 0.5, 0.5], ["Rh", "8j", 0.0709, 0.2247, 0.5], ["In", "2a", 0, 0, 0], ["B", "4g", 0.3767, 0.8767, 0]], "relaxed_in": "r²SCAN", "starting_structure": "a calculated one from the Alexandria database"}, "ground_state": {"method": "r²SCAN", "program": "dft", "energy_above_hull_meV_per_atom": 0, "magnetic_order": "none"}, "notes_on_the_results": {"notes": ["The plasma frequency is 3.16 eV in the ab plane and 5.32 along c, with a root mean square of 4.01. On their own k-mesh, these sums have 0.27 states per eV and atom at the Fermi level.", "The resistivity times λ is 28.1 × 10⁻¹⁶ Ω m² in the ab plane and 10.2 along c, with a harmonic mean of 17.7."]}, "run_times": {"this_property": ["r²SCAN single point with band energies, 10 runs (20 atoms, 162 k-points): from 13 s (bands at 45 k-points) to 50 s (bands at 672 k-points) on 16 vCPUs, summing to 5.5 min.", "BoltzTraP2, band interpolation and Boltzmann transport, 5 runs (20 atoms): from 4 s (12 bands, 45 irreducible k-points) to 24 s (13 bands, 1,344 irreducible k-points) on 4 vCPUs (AMD EPYC), summing to 47 s.", "Together these used 92 vCPU-minutes."]}}